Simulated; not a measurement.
{"formula": "Ca2Al2O5", "space_group": "Ima2", "property": "point defect", "of": {"defect": "interstitial Al"}, "method": {"name": "HSE06 supercell at one k-point, with the atoms relaxed from where r²SCAN left them after a search in PBEsol, and corrected for its size, with r²SCAN's changes of energy in a larger supercell of 216 atoms", "program": "VASP 6.6.1, with our DFT code for the band gap and the permittivities, and pydefect 0.10.1 for the correction", "known_error": "This sort of defect wasn't checked systematically, but donors' levels deeper than 0.1 eV were 0.3 eV from measured ones on average, and anion vacancies' 0.5 eV; those tests had no larger supercell and no relaxation in the hybrid."}, "notes": ["Charges from +3 to +1 were calculated, in a supercell of 90 atoms whose images lie 11.0 Å apart. There, at one mean-value k-point, away from Γ, VASP relaxed 20 defect structures with PBEsol, and then, with r²SCAN, the best at each charge that the defect held. A relaxation stops, often at its first step in the second functional, once it is predicted to gain under 4 meV more in the first or 8 meV in the second, and that gain is counted. One that runs out of steps may have up to 50 meV left. The size correction (after Kumagai and Oba) uses a static permittivity of 9.8 to 14.3 by axis.", "Only its likeliest places were calculated, so a lower one may have been missed. Only the nearest neighbours are listed, so longer bonds may be left out.", "The remaining notes are on the crystal's structure and ground state.", "The measured crystal that matches it was made under high pressure, and may be only metastable at normal pressure.", "The gap in r²SCAN is typically 20 to 30% too narrow, by our tests."], "caution": "Some of these results are doubtful; see the notes after them.", "values": {"host_band_gap_eV": 5.35, "stable_charges": null, "transition_levels": [{"charges": "+3/+1", "above_valence_band_eV": null, "below_conduction_band_eV": null}, {"charges": "+1/0", "above_valence_band_eV": null, "below_conduction_band_eV": null}]}, "structure": {"cell": {"a": 14.374, "b": 5.404, "c": 5.228}, "sites": [["Ca", "8c", 0.1074, 0.0245, 0], ["Al", "4a", 0, 0, 0.4936], ["Al", "4b", 0.25, 0.5744, 0.0427], ["O", "4b", 0.25, 0.6365, 0.3791], ["O", "8c", 0.0104, 0.7477, 0.2447], ["O", "8c", 0.1412, 0.0562, 0.4792]], "relaxed_in": "r²SCAN", "starting_structure": "a measured one from the Crystallography Open Database"}, "ground_state": {"method": "r²SCAN", "program": "our DFT code", "energy_above_hull_meV_per_atom": 0, "magnetic_order": "none"}, "notes_on_the_results": {"notes": ["VASP then relaxed the perfect cell and three of the defect's structures in HSE06, on the same lattice. The perfect cell's atoms moved by up to 0.01 Å, which gained 0.01 eV, and the defect's structures were given the same moves beforehand. The valence-band top is the perfect cell's highest level, moved by r²SCAN's step from its k-point to the true top. The gap of 5.35 eV is HSE06's by our DFT code on r²SCAN's structure, plus the 0.05 eV by which relaxing widened it at the cell's k-point.", "The study in r²SCAN has these doubts. No charge more negative than +1 was calculated. The defect may rearrange again to take more carriers, so which of those are stable isn't known. The hybrid started only from its structures, so a level beside a charge of 0 isn't settled here either.", "With r²SCAN, VASP also relaxed the states that are stable or nearly so in a larger supercell, of 216 atoms whose images lie 14.4 Å apart, and corrected them likewise. That changed their energies by +0.21 eV at +3 and 0.00 eV at +1. HSE06 wasn't run in that cell, and its energies at those charges are given the same changes.", "As the Fermi level rises through the gap, the defect's charge seems to go from +3 to +1, then 0. (+3/+1) isn't settled: at a charge of +2, the search for a trapped electron found only one that has at most a quarter of its orbital on any one atom, and whose depth this method can't give. Such a carrier can still be a small polaron that one atom shares with its neighbours. By r²SCAN or r²SCAN+rVV10, with the self-interaction taken out, most that we examined had over two thirds of their orbital on seven atoms. Whatever that state's energy, the charges +3 and +1 cross 3.86 eV above the valence-band top and 1.49 eV below the conduction-band bottom. The charge of +1 may not be stable at all, since the state at a charge of +2 may lie lower. (+1/0) isn't settled: at a charge of 0, its electron might trap itself in so polar a crystal, and no distortion that would trap it was calculated. It isn't known whether the defect can turn negative.", "Counting from the valence-band top, the study from r²SCAN's energies, in HSE06's gap of 5.30 eV on r²SCAN's structure, has (+3/+1) unsettled at 3.81 eV; (+1/0) not settled. Not all of that study's levels are settled.", "At a charge of +3, it has 5 O at 1.86 to 1.90 Å. At a charge of +1, it has 3 O at 1.81 to 1.98 Å.", "The defect's own relaxation in HSE06 gained 0.02 eV at +3 and 0.02 eV at +1.", "These further numbers aren't settled. A state at a charge of +2 isn't counted, since a carrier is held only weakly or loosely, and a distortion that wasn't calculated might trap it. If it is counted, then by HSE06's own states, at +3, +2 and +1, the metastable (+3/+2) lies 1.12 eV below the conduction-band bottom, and the uncounted state at a charge of +2 misses being stable by 0.38 eV.", "HSE06 often makes so wide a gap too narrow, by a few tenths of an eV or, in the widest, by over 2 eV, so levels may lie further from one edge or both than is given, and one just inside the true gap may be missed."]}, "run_times": {"this_property": ["Our DFT code, r²SCAN single point (18 atoms, 72 k-points): 12 s on 4 vCPUs (AMD EPYC).", "Our DFT code, HSE06 single point with band energies (18 atoms, 32 k-points, bands at 2 k-points): 44 s on 16 vCPUs (AMD EPYC).", "Our DFT code, r²SCAN single point with band energies (18 atoms, 128 k-points, bands at 4 k-points): 16 s on 4 vCPUs (AMD EPYC).", "Our DFT code, r²SCAN DFPT Γ-point phonons, permittivity and Born charges with their ground state (18 atoms, 72 k-points, further k-points of its own for the field's response): 36 s on 16 vCPUs (AMD EPYC).", "pydefect, finite-size charge corrections, 35 runs: 2 to 5 s each on 4 vCPUs (AMD EPYC), summing to 98 s.", "Its runs, timed or not, include those on the perfect crystal, and the semilocal search for the defect's structures."]}}